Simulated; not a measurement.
{"formula": "MoS2", "space_group": "P6_3/mmc", "property": "lattice thermal conductivity", "of": {"temperature_K": 300}, "method": {"name": "the phonons' Boltzmann equation with three-phonon, four-phonon and isotope scattering, and wave-like tunnelling between branches, on forces from r²SCAN+rVV10", "program": "The DFT code, phono3py 4.13 and FourPhonon 1.3, with our own scripts for the force constants", "known_error": "In our test of r²SCAN+rVV10 near 300 K on 14 crystals of layers or chains, and none of molecules, it was typically a factor of 1.4 from the measured value, and mostly too high."}, "notes": ["The conductivity is a mean over directions, for the perfect lattice as it is at 0 K, whether or not that survives to this temperature.", "The force constants were fitted to the forces in 92 randomly displaced supercells, with Born charges found by perturbation theory with r²SCAN.", "Across weak bonds the value is the least sure: in three layered crystals, other random supercells moved it by 11 to 24%, and the ratio of the best direction to the worst by up to 37%.", "The strongest bonds set the cubic forces' share, which says little of a loosely held atom.", "The carriers' medians are weighted by the heat that each mode carries, and that of the free path needn't be the product of the other two. These medians follow whichever modes still carry the heat, so more scattering can raise them.", "The carriers' speed along a direction is only its part that way, and the figures that name no direction are of the mean.", "Branches are counted from the lowest at each wavevector.", "The phonons' mesh has 2,205 wavevectors, and a listed mode's share of the heat is that of all its equivalent wavevectors together. The modes nearest Γ also stand for the longer waves that the mesh misses, so their shares, and those of the lowest frequencies, depend on the mesh.", "The grains' walls are taken to scatter every phonon.", "Wavevectors q are in the reciprocal axes of the conventional cell."], "caution": "The crystal's structure or ground state is in some doubt; see the notes after the results.", "structure": {"cell": {"a": 3.176, "c": 12.514}, "sites": [["Mo", "2b", 0, 0, 0.25], ["S", "4f", "1/3", "2/3", 0.1258]], "relaxed_in": "r²SCAN+rVV10", "starting_structure": "a calculated one from the Materials Project"}, "values": {"conductivity_W_per_m_K": 66, "conductivity_by_axis_W_per_m_K": {"a": 98, "b": 98, "c": 2.2}, "isotopically_pure_conductivity_W_per_m_K": 78, "conductivity_in_100_nm_grains_W_per_m_K": 27, "lattice_thermal_diffusivity_mm2_per_s": 35, "isochoric_heat_capacity_MJ_per_m3_K": 1.9, "heat_carriers": {"median_free_path_nm": 160, "median_speed_km_per_s": 3.8, "median_lifetime_ps": 30, "percent_of_heat_capacity_that_carries_half_the_heat": 5.0}, "heat_carriers_along_the_best_direction": {"median_speed_km_per_s": 3.4, "median_lifetime_ps": 29, "percent_of_heat_capacity_that_carries_half_the_heat": 3.1}, "heat_carriers_along_the_worst_direction": {"median_speed_km_per_s": 1.4, "median_lifetime_ps": 46, "percent_of_heat_capacity_that_carries_half_the_heat": 0.22}, "frequency_below_which_heat_is_carried_cm-1": {"50%": 104, "90%": 165}, "percent_of_heat_by_frequency_cm-1": {"0 to 40": 9, "40 to 60": 12, "60 to 80": 13, "80 to 100": 9, "100 to 120": 16, "120 to 140": 16, "140 to 160": 11, "160 to 180": 7, "180 to 200": 2, "over 200": 4}, "percent_of_heat_by_branch": {"1": 18, "2": 17, "3": 14, "4": 16, "5": 17, "6": 15, "7 to 18": 2}, "modes_that_carry_the_most_heat": [{"branch": 4, "at": "q = (1/21, 0, 1/5)", "equivalent_wavevectors": 12, "frequency_cm-1": 41, "speed_km_per_s": 6.7, "lifetime_ps": 94, "percent_of_heat": 2.2}, {"branch": 4, "at": "q = (1/21, 0, 0)", "equivalent_wavevectors": 6, "frequency_cm-1": 40, "speed_km_per_s": 6.8, "lifetime_ps": 110, "percent_of_heat": 1.5}, {"branch": 2, "at": "q = (1/21, 0, 1/5)", "equivalent_wavevectors": 12, "frequency_cm-1": 26, "speed_km_per_s": 4.0, "lifetime_ps": 140, "percent_of_heat": 1.2}, {"branch": 5, "at": "q = (1/21, 1/21, 1/5)", "equivalent_wavevectors": 12, "frequency_cm-1": 69, "speed_km_per_s": 6.5, "lifetime_ps": 60, "percent_of_heat": 1.2}, {"branch": 2, "at": "q = (1/21, 0, 0)", "equivalent_wavevectors": 6, "frequency_cm-1": 25, "speed_km_per_s": 4.2, "lifetime_ps": 240, "percent_of_heat": 1.1}, {"branch": 5, "at": "q = (1/21, 0, 2/5)", "equivalent_wavevectors": 12, "frequency_cm-1": 43, "speed_km_per_s": 6.3, "lifetime_ps": 59, "percent_of_heat": 1.1}, {"branch": 5, "at": "q = (2/21, 1/21, 1/5)", "equivalent_wavevectors": 24, "frequency_cm-1": 102, "speed_km_per_s": 6.0, "lifetime_ps": 30, "percent_of_heat": 0.9}, {"branch": 5, "at": "q = (2/21, 1/21, 2/5)", "equivalent_wavevectors": 24, "frequency_cm-1": 102, "speed_km_per_s": 5.9, "lifetime_ps": 30, "percent_of_heat": 0.9}], "heat_capacity_weighted_anharmonic_linewidth_percent_of_frequency": 0.21, "cubic_forces_at_classical_thermal_displacements_percent_of_harmonic": 12, "four_phonon_percent_of_heat_carrying_phonons_scattering": 2, "tunnelling_percent_of_conductivity": 0}, "measured": ["Measured: thermal conductivity 52 W/(m K) (298 K, few-layer).", "Measured: thermal conductivity 50 W/(m K) (in the basal plane, bulk).", "Measured: thermal conductivity 3.5 W/(m K) (along c, 295 K, picosecond transient thermoreflectance).", "Measured: thermal conductivity 50 W/(m K) (multilayer, approximate).", "Measured: thermal conductivity 52 W/(m K) (in the basal plane, 298 K, few-layer, laser-power-dependent Raman).", "Measured: thermal conductivity 4.75 W/(m K) (along c, 295 K, time-domain thermoreflectance).", "Measured: thermal conductivity 105 W/(m K) (in the basal plane, 295 K, beam-offset time-domain thermoreflectance).", "Measured: thermal conductivity 4 W/(m K) (along c, bulk)."], "ground_state": {"method": "r²SCAN+rVV10", "program": "dft", "energy_above_hull_meV_per_atom": 5, "magnetic_order": "none"}, "notes_on_the_results": {"notes": ["The conductivity would be 3% higher without four-phonon scattering, and 23% lower in the relaxation-time approximation.", "Our own correction for the longest sound waves, which phono3py's mesh samples poorly, gives 3% of the conductivity.", "A separate calculation of its harmonic spectrum, by frozen waves, found no imaginary mode at its own wavevectors.", "The remaining notes are on the crystal's structure and ground state.", "The crystal lies 5 meV per atom above another structure of this formula, a measured one (COD 1531960) in space group P6_3/mmc too but with its atoms arranged differently.", "At its size, the gap in r²SCAN+rVV10 is typically 20 to 40% too narrow, by our tests, and can be under half the real one."]}, "run_times": {"this_property": ["Drawing of randomly displaced supercells: 1 s on 4 vCPUs (AMD EPYC).", "r²SCAN+rVV10 single point, 64 runs: from 5 s (18 atoms, 48 k-points) to 13 s (30 atoms, 30 k-points) on 16 vCPUs (AMD EPYC), summing to 8.7 min.", "r²SCAN+rVV10 single point, 32 runs: from 9 s (18 atoms, 24 k-points) to 18 s (24 atoms, 18 k-points) on 4 vCPUs (AMD EPYC), summing to 7.2 min.", "r²SCAN DFPT permittivity and Born charges with their ground state (6 atoms, 243 k-points, 243-point k-mesh for the density and further k-points of its own for the field's response): 10 s on 4 vCPUs (AMD EPYC 9R45).", "phono3py and FourPhonon, phonon Boltzmann transport with three-phonon scattering and randomly sampled four-phonon processes, after a fit of force constants to given forces (6 atoms, 2,205 three-phonon q-points): 4.3 min on 16 vCPUs (Intel Xeon).", "Together these used 4.0 vCPU-hours."]}}